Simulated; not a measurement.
{"formula": "Sc3Mg2Zr", "space_group": "P4/mmm", "property": "magnetic ground state among collinear orders", "method": {"name": "r²SCAN", "program": "dft", "known_error": "On metals with no moment on V to Ni or in an f shell in our tests, it told rightly whether a magnet has a net moment or is an antiferromagnet in 4 of 7, gave moments to 7 of 18 that have no magnetic order, and made weak magnets' moments several times too large. Its competing phases and elements may have used any of our builds. Put on one zero, their energies agreed within 0.13 meV per atom in nine of ten, but about one magnetic run in fifty ended in another state."}, "values": {"magnetic_order": "none", "kind_of_order_is_decided_in_this_method": true, "net_moment_μB_per_formula_unit": 0.0}, "structure": {"cell": {"a": 3.28, "c": 13.208}, "sites": [["Sc", "1a", 0, 0, 0], ["Sc", "2g", 0, 0, 0.3356], ["Mg", "2h", 0.5, 0.5, 0.1648], ["Zr", "1d", 0.5, 0.5, 0.5]], "relaxed_in": "r²SCAN", "starting_structure": "a calculated one from the Alexandria database"}, "ground_state": {"method": "r²SCAN", "program": "dft", "energy_above_hull_meV_per_atom": 10}, "notes_on_the_results": {"notes": ["No lower state came from starting with parallel or opposed spins."]}}